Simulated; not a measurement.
{"formula": "Li4CrVTe2O12", "space_group": "P1", "property": "electric field gradients and quadrupole couplings", "method": {"name": "r²SCAN", "program": "dft", "known_error": "In our tests on 74 crystals, none a known magnet or with a U, 83 quadrupole couplings lay typically 10% from the measured ones, but small ones can be far off, and in four salts with nearly degenerate d orbitals Fe's Mössbauer splittings were mostly 1.6 to 3 times too large."}, "notes": ["The gradients are for atoms at rest. Vzz is the tensor's principal value of largest size. A coupling is the size of eQVzz/h, for the isotope's tabulated quadrupole moment Q (Stone, IAEA, INDC(NDS)-0833, 2021). A site's number counts its element's sites in the structure's order.", "Spin–orbit coupling is left out, which can move the gradients at and beside Te. In our tests it moved some heavy elements' by next to nothing, and Bi's in Bi₂Se₃ by over half.", "The gradients are those of the magnetic state, whose order, uneven filling of the orbitals or slight distortion can give a site a gradient or an asymmetry that the structure's symmetry forbids. Where it makes a site's atoms differ, the largest is given. An NQR line leaves out the hyperfine field of that order, which would split it.", "The remaining notes are on the crystal's structure and ground state.", "r²SCAN can choose the wrong magnetic order, or give one to a crystal that really has none."], "caution": "Some of these results are doubtful; see the notes after them.", "values": {"sites": {"Li1": {"Vzz_1e21_V_per_m2": -0.087, "asymmetry": 0.82, "isotope": "7Li", "quadrupole_coupling_size_MHz": 0.084, "highest_NQR_line_MHz": 0.047}, "Li2": {"Vzz_1e21_V_per_m2": 0.132, "asymmetry": 0.42, "isotope": "7Li", "quadrupole_coupling_size_MHz": 0.127, "highest_NQR_line_MHz": 0.066}, "Li3": {"Vzz_1e21_V_per_m2": -0.099, "asymmetry": 0.4, "isotope": "7Li", "quadrupole_coupling_size_MHz": 0.095, "highest_NQR_line_MHz": 0.049}, "Li4": {"Vzz_1e21_V_per_m2": 0.16, "asymmetry": 0.25, "isotope": "7Li", "quadrupole_coupling_size_MHz": 0.155, "highest_NQR_line_MHz": 0.078}, "Cr": {"Vzz_1e21_V_per_m2": 1.89, "asymmetry": 0.48, "isotope": "53Cr", "quadrupole_coupling_size_MHz": 6.87, "highest_NQR_line_MHz": 3.56}, "V": {"Vzz_1e21_V_per_m2": -2.82, "asymmetry": 0.27, "Vzz_axis": "towards a neighbouring O", "isotope": "51V", "quadrupole_coupling_size_MHz": 3.54, "highest_NQR_line_MHz": 0.754}, "Te1": {"Vzz_1e21_V_per_m2": 14.6, "asymmetry": 0.06}, "Te2": {"Vzz_1e21_V_per_m2": -12.8, "asymmetry": 0.29}, "O1": {"Vzz_1e21_V_per_m2": 12.1, "asymmetry": 0.21, "isotope": "17O", "quadrupole_coupling_size_MHz": 7.52, "highest_NQR_line_MHz": 2.24}, "O2": {"Vzz_1e21_V_per_m2": 12.9, "asymmetry": 0.25, "isotope": "17O", "quadrupole_coupling_size_MHz": 7.98, "highest_NQR_line_MHz": 2.36}, "O3": {"Vzz_1e21_V_per_m2": 13.2, "asymmetry": 0.32, "isotope": "17O", "quadrupole_coupling_size_MHz": 8.18, "highest_NQR_line_MHz": 2.41}, "O4": {"Vzz_1e21_V_per_m2": 12.5, "asymmetry": 0.27, "isotope": "17O", "quadrupole_coupling_size_MHz": 7.76, "highest_NQR_line_MHz": 2.29}, "O5": {"Vzz_1e21_V_per_m2": 8.44, "asymmetry": 0.04, "isotope": "17O", "quadrupole_coupling_size_MHz": 5.23, "highest_NQR_line_MHz": 1.57}, "O6": {"Vzz_1e21_V_per_m2": 13.6, "asymmetry": 0.22, "isotope": "17O", "quadrupole_coupling_size_MHz": 8.43, "highest_NQR_line_MHz": 2.51}, "O7": {"Vzz_1e21_V_per_m2": 14.1, "asymmetry": 0.18, "isotope": "17O", "quadrupole_coupling_size_MHz": 8.73, "highest_NQR_line_MHz": 2.6}, "O8": {"Vzz_1e21_V_per_m2": 13.2, "asymmetry": 0.17, "isotope": "17O", "quadrupole_coupling_size_MHz": 8.17, "highest_NQR_line_MHz": 2.44}, "O9": {"Vzz_1e21_V_per_m2": 13.0, "asymmetry": 0.18, "isotope": "17O", "quadrupole_coupling_size_MHz": 8.05, "highest_NQR_line_MHz": 2.4}, "O10": {"Vzz_1e21_V_per_m2": 8.98, "asymmetry": 0.28, "isotope": "17O", "quadrupole_coupling_size_MHz": 5.56, "highest_NQR_line_MHz": 1.64}, "O11": {"Vzz_1e21_V_per_m2": 12.7, "asymmetry": 0.3, "isotope": "17O", "quadrupole_coupling_size_MHz": 7.85, "highest_NQR_line_MHz": 2.31}, "O12": {"Vzz_1e21_V_per_m2": 6.68, "asymmetry": 0.35, "isotope": "17O", "quadrupole_coupling_size_MHz": 4.14, "highest_NQR_line_MHz": 1.21}}}, "structure": {"cell": {"a": 5.018, "b": 5.294, "c": 7.309, "alpha": 94.05, "beta": 89.99, "gamma": 90.25}, "sites": [["Li", "1a", 0, 0, 0], ["Li", "1a", 0.0001, 0.0195, 0.5087], ["Li", "1a", 0.495, 0.4962, 0.517], ["Li", "1a", 0.5004, 0.5158, 0.9882], ["Cr", "1a", 0.4999, 0.0832, 0.7136], ["V", "1a", 0.0008, 0.5662, 0.2258], ["Te", "1a", 0.0062, 0.5882, 0.7229], ["Te", "1a", 0.4954, 0.0721, 0.2123], ["O", "1a", 0.1276, 0.609, 0.9688], ["O", "1a", 0.1717, 0.9111, 0.2695], ["O", "1a", 0.1897, 0.2909, 0.6396], ["O", "1a", 0.3004, 0.7774, 0.6369], ["O", "1a", 0.3043, 0.4123, 0.2694], ["O", "1a", 0.3738, 0.1165, 0.9708], ["O", "1a", 0.6258, 0.1111, 0.4533], ["O", "1a", 0.6827, 0.417, 0.762], ["O", "1a", 0.6956, 0.7841, 0.1362], ["O", "1a", 0.8074, 0.2949, 0.1453], ["O", "1a", 0.8299, 0.9072, 0.7607], ["O", "1a", 0.8762, 0.5978, 0.4478]], "relaxed_in": "r²SCAN", "starting_structure": "a calculated one from the Alexandria database"}, "ground_state": {"method": "r²SCAN", "program": "dft", "energy_above_hull_meV_per_atom": 56, "magnetic_order": "ferromagnetic", "kind_of_order_is_decided_in_this_method": false}, "notes_on_the_results": {"notes": ["By Löwdin's projections, V's d orbitals hold 3.13 electrons, and dxy + dx²−y² − (dxz + dyz)/2 − dz² is −0.06, with z along the axis of Vzz. These counts move charge from anions to cations, so they compare only between sites with like neighbours, and to about 0.03 electron. A positive imbalance makes Vzz more positive, but uneven p orbitals, which aren't counted, often outweigh it.", "Where the asymmetry is near 1, Vzz's sign and axis say little.", "The remaining notes are on the crystal's structure and ground state.", "The magnetic order is undecided, since the lowest states are too close to rank with confidence.", "Without a U, the gap in r²SCAN of a compound with moments on an open d shell can be several times too narrow."]}, "run_times": {"this_property": ["r²SCAN single point with electric field gradients (20 atoms, 192 k-points, spin-polarised): 84 s on 16 vCPUs (Intel Xeon).", "r²SCAN single point (20 atoms, 192 k-points, spin-polarised): 2.2 min on 16 vCPUs (Intel Xeon).", "Together these used 58 vCPU-minutes."]}}